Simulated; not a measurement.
{"formula": "PdC10N2H8Cl4", "space_group": "P-1", "property": "orbital make-up of the electronic states", "method": {"name": "r²SCAN+rVV10, with Löwdin's projections of the states", "program": "our DFT code", "known_error": "In our tests on 61 crystals, our DFT code and VASP agreed within 0.05 eV on a centre and 1 point on a share nine times in ten, but another choice of orbitals often changes a share by 10 to 60% of itself, and typically moves a centre by 0.1 eV, or by 0.3 for an early metal's d and 0.7 for a metal's p."}, "notes": ["Our DFT code projects the states on free atoms' orbitals, made orthogonal by Löwdin's method, and our own script averages over energy, so counts and shares are approximate.", "A shell's centre is the mean energy of the middle 80% of its filled states, over all its element's atoms, and its marks are the means around their 10% and 90% points. Its count includes its share of the bonds, so a formally empty shell has one too.", "What a shell has below the lowest energy that is counted, as in the 2s bands of N, O and F, is left out, so its count can be short.", "Energies are from the valence-band top, and states are counted down to −12 eV. A shell may have gaps between its marks, so its centre is a mean and needn't be a level. Weight in a distant band can pull a mark far out, and the centre too.", "The shares of the highest filled and the lowest empty state are means over any states that are degenerate with them. Those within 0.3 eV can differ, since a flatter band nearby can outweigh that state.", "The rest of the states lies in shells that aren't named, such as most elements' outer s, or in no orbital, as between the atoms. Most metals' empty p shells aren't projected on, so their neighbours' counts and shares take in part of that weight.", "The remaining notes are on the crystal's structure and ground state.", "In a crystal of molecules, the gap in r²SCAN+rVV10 was typically 35 to 45% narrower than by G₀W₀ in our tests."], "structure": {"cell": {"a": 3.805, "b": 7.792, "c": 11.361, "alpha": 107.31, "beta": 91.93, "gamma": 98.23}, "sites": [["N", "2i", 0.0406, 0.0964, 0.8542], ["H", "2i", 0.013, 0.5202, 0.2181], ["H", "2i", 0.128, 0.6634, 0.0514], ["H", "2i", 0.2028, 0.8616, 0.7469], ["H", "2i", 0.3257, 0.9806, 0.5701], ["Pd", "1a", 0, 0, 0], ["C", "2i", 0.0236, 0.7352, 0.1365], ["C", "2i", 0.0394, 0.3429, 0.7701], ["C", "2i", 0.1575, 0.9967, 0.7497], ["C", "2i", 0.1731, 0.2414, 0.6641], ["C", "2i", 0.2269, 0.0648, 0.652], ["Cl", "2i", 0.2781, 0.3362, 0.5479], ["Cl", "2i", 0.3603, 0.2641, 0.1209]], "relaxed_in": "r²SCAN+rVV10", "starting_structure": "a measured one from the Crystallography Open Database"}, "values": {"filled_shells": {"N 2p": {"electrons_per_atom": 3.1, "centre_eV": -5.48, "lower_mark_eV": -8.7, "upper_mark_eV": -2.5}, "H 1s": {"electrons_per_atom": 0.6, "centre_eV": -6.62, "lower_mark_eV": -9.7, "upper_mark_eV": -4.5}, "Pd 4d": {"electrons_per_atom": 8.7, "centre_eV": -1.87, "lower_mark_eV": -5.0, "upper_mark_eV": -0.3}, "C 2p": {"electrons_per_atom": 2.6, "centre_eV": -5.8, "lower_mark_eV": -9.6, "upper_mark_eV": -2.2}, "Cl 3p": {"electrons_per_atom": 5.3, "centre_eV": -3.04, "lower_mark_eV": -6.2, "upper_mark_eV": -1.0}}, "shares_within_0.3_eV_of_the_valence_band_top_percent": {"Pd 4d": 56, "Cl 3p": 35, "N 2p": 2, "C 2p": 1, "H 1s": 1, "the rest": 5}, "shares_within_0.3_eV_of_the_conduction_band_bottom_percent": {"Pd 4d": 39, "Cl 3p": 22, "N 2p": 14, "C 2p": 12, "H 1s": 2, "the rest": 11}, "shares_of_the_highest_filled_state_percent": {"Pd 4d": 65, "Cl 3p": 25, "N 2p": 3, "C 2p": 1, "the rest": 6}, "shares_of_the_lowest_empty_state_percent": {"Pd 4d": 40, "Cl 3p": 21, "N 2p": 13, "C 2p": 11, "H 1s": 2, "the rest": 12}}, "ground_state": {"method": "r²SCAN+rVV10", "program": "our DFT code", "energy_above_hull_meV_per_atom": 279, "magnetic_order": "none"}, "run_times": {"this_property": ["Our DFT code, r²SCAN+rVV10 single point with density of states (25 atoms, 84 k-points, 600-point k-mesh for the density of states): 45 s on 16 vCPUs (AMD EPYC)."]}}